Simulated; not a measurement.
{"formula": "Ge", "space_group": "Fd-3m", "property": "point defect", "of": {"defect": "Be on Ge's site"}, "method": {"name": "r²SCAN supercell at one k-point, searched from several starting structures in PBEsol, corrected for its size, and set against HSE06's band edges, with the energies of the states that are stable or nearly so from a larger supercell of 128 atoms", "program": "VASP 6.6.1, with our DFT code for the band edges and the permittivity, and pydefect 0.10.1 for the correction", "known_error": "This sort of defect wasn't checked systematically, but donors' levels deeper than 0.1 eV were 0.4 eV from measured ones on average, and anion vacancies' 0.6 eV; formation energies were 0.5 eV off for Schottky and Frenkel pairs, nearly all in halides, and a like calculation of neutral oxygen vacancies was 0.8 eV off; those tests had no larger supercell. This method failed a later check on impurities in Ge, which was that check's only host with a gap under 1 eV. It missed 7 of 21 measured levels, and we allowed at most a fifth. With each missed one put at a band edge, it was off by 24% of the gap on average, and a guess of mid-gap by 23%. That leaves out 9 more, which it hadn't settled or hadn't been run for."}, "notes": ["Charges from 0 to −2 were calculated, in a supercell of 54 atoms whose images lie 12.0 Å apart. There, at one mean-value k-point, away from Γ, VASP relaxed eight defect structures with PBEsol, and then, with r²SCAN, the best at each charge that the defect held. A relaxation stops, often at its first step in the second functional, once it is predicted to gain under 4 meV more in the first or 8 meV in the second, and that gain is counted. One that runs out of steps may have up to 50 meV left. The size correction (after Kumagai and Oba) uses a static permittivity of 17.5. Across a direct gap of only 0.37 eV that permittivity may be too large, and so the correction too small.", "Only the nearest neighbours are listed, so longer bonds may be left out."], "caution": "The crystal's structure or ground state is in some doubt; see the notes after the results.", "structure": {"origin_choice": 2, "cell": {"a": 5.673}, "sites": [["Ge", "8a", 0.125, 0.125, 0.125]], "relaxed_in": "r²SCAN", "starting_structure": "a measured one from the Crystallography Open Database"}, "values": {"host_band_gap_eV": 0.77, "stable_charges": [0, -1, -2], "further_charges_may_be_stable": true, "transition_levels": [{"charges": "0/-1", "above_valence_band_eV": 0.01, "below_conduction_band_eV": 0.75, "kind": "shallow acceptor"}, {"charges": "-1/-2", "above_valence_band_eV": 0.05, "below_conduction_band_eV": 0.72, "kind": "shallow acceptor"}], "formation_energy_with_fermi_level_at_valence_band_top_eV": {"0": 1.24, "-1": 1.25, "-2": 1.3}, "formation_energy_with_fermi_level_in_mid_gap_eV": 0.54, "growth_for_these_energies": {"favours_the_defect": "most", "chemical_potentials_from_elements_at_0_K_eV": {"Be": 0.0, "Ge": 0.0}, "in_equilibrium_with": ["elemental Be", "elemental Ge"]}}, "measured": ["Measured on Ge (Fd-3m): defect level above the valence band 24.81 meV, or 0.02481 eV (for Be, acceptor).", "Measured on Ge (Fd-3m): defect level above the valence band 0.024 eV (for Be, acceptor).", "Measured on Ge (Fd-3m): defect level above the valence band 24.81 meV, or 0.02481 eV (for Be, double acceptor, first level, optical ionisation).", "Measured on Ge (Fd-3m): defect level above the valence band 0.06 eV (for Be, acceptor).", "Measured on Ge (Fd-3m): defect level above the valence band 24.81 meV (for Be, acceptor).", "Measured on Ge (Fd-3m): defect level above the valence band 24.5 meV (for Be, double acceptor, first level).", "Measured on Ge (Fd-3m): defect level above the valence band 24.81 meV (for Be, acceptor, optical ionisation energy).", "Measured on Ge (Fd-3m): defect level above the valence band 25 meV (for Be, acceptor ionization energy).", "Measured on Ge (Fd-3m): defect level above the valence band 24.81 meV (for Be, double acceptor, first level, optical ionisation).", "Measured on Ge (Fd-3m): defect level above the valence band 0.058 eV (for Be, double acceptor, second level)."], "ground_state": {"method": "r²SCAN", "program": "our DFT code", "energy_above_hull_meV_per_atom": 0, "magnetic_order": "none"}, "notes_on_the_results": {"notes": ["Aligned by the mean electrostatic potential, HSE06's valence-band top lies 0.12 eV below r²SCAN's, and its conduction-band bottom 0.24 eV above r²SCAN's, whose gap is 0.41 eV with the supercell's settings. Unless it is said below, a deep level stays put while those edges move, so its depth changes by that edge's shift.", "With r²SCAN, VASP also relaxed the states that are stable or nearly so in a larger supercell, of 128 atoms whose images lie 16.0 Å apart, and corrected them likewise. That changed their energies by +0.01 eV at −2. The results include those changes, while the structures and any other state's energy are the first cell's. Counting from the valence-band top, the first cell alone gave (0/−1) shallow, about 0.012 eV from the valence-band top by a hydrogen-like model; (−1/−2) shallow, about 0.048 eV from the valence-band top by a hydrogen-like model.", "The level (0/−1) is shallow: no deeper state of its hole was found by a search that began in PBEsol, and a hydrogen-like model with a calculated band mass of 0.27 free-electron masses binds it by roughly 0.012 eV. The level (−1/−2) is shallow: no deeper state of its hole was found by a search that began in PBEsol, and a hydrogen-like model with a calculated band mass of 0.27 free-electron masses binds it by roughly 0.048 eV.", "At a charge of −2, it has 4 Ge at 2.24 Å, where Ge had 4 Ge at 2.46 Å.", "These energies put the crystal 1 meV per atom above its competing phases of other formulas, which is within the functional's error, so it is taken as level with them, which narrows the chemical potentials' range or fixes them.", "No run was made at a positive charge, since the search stops where PBEsol shows no level of the defect's own for more holes, so such a state isn't ruled out.", "With the Fermi level less than 0.11 eV below the conduction-band bottom its energy is below zero, so it would form until it had pushed the Fermi level back.", "The functionals r²SCAN, HSE06 and DD-RSH-CAM agree that this defect can turn negative (an acceptor level), and that it is stable at a charge of 0, −1 and −2. A level counts here however deep it is, and needn't dope the crystal. Further charges may be stable in each. Of the levels that can be compared, (−1/−2) differs most: r²SCAN, HSE06 and DD-RSH-CAM make it shallow by the same hydrogen-like model, and differ by 1% of the gap. These results aren't independent: each hybrid starts from r²SCAN's structures and spins and tries no other charge, and r²SCAN takes HSE06's band edges.", "Across a series of dopants on Ge's site in this crystal, r²SCAN, HSE06 and DD-RSH-CAM mostly agree on the trend of the levels that all three give as values. Among 17 dopants, 51 pairs of those levels have the same charges and lie at least 5% of the gap apart in some functional, and all three put 48 of these pairs in the same order. That leaves out any level that one of them doesn't settle, on which they may agree less. On whether a dopant can turn positive, negative, both or neither anywhere in the gap, they agree for 21 of the 24 whose stable charges all three give.", "The remaining notes are on the crystal's structure and ground state.", "In r²SCAN, a gap as narrow as this crystal's is often half the real one, or less."]}, "run_times": {"this_property": ["Our DFT code, r²SCAN single point (2 atoms, 6×6×6 k-mesh): 4 s on 4 vCPUs (Intel Xeon).", "Our DFT code, HSE06 single point with band energies (2 atoms, 7×7×7 k-mesh, bands at 3 k-points): 10 s on 16 vCPUs (AMD EPYC).", "Our DFT code, r²SCAN single point with band energies (2 atoms, 7×7×7 k-mesh, bands at 4 k-points): 5 s on 4 vCPUs (Intel Xeon).", "Our DFT code, r²SCAN DFPT Γ-point phonons, permittivity and Born charges with their ground state (2 atoms, 9×9×9 k-mesh, further k-points of its own for the field's response): 20 s on 4 vCPUs (Intel Xeon).", "pydefect, finite-size charge corrections, 7 runs: 2 to 3 s each on 4 vCPUs (AMD EPYC), summing to 20 s.", "Its runs, timed or not, include those on the perfect crystal, and any on an element, but not those behind its hull of competing phases."]}}